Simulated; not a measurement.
{"formula": "MnPd4Sb", "space_group": "C2/m", "property": "plasma frequency and Fermi velocity", "method": {"name": "r²SCAN", "program": "The DFT code and BoltzTraP2 26.3.1", "known_error": "In our tests on 28 metals, its plasma frequencies missed the measured ones by 13% in the median and were mostly too high, most of all in the magnets Fe and FeSn, at 1.7 and 2.6 times the measured."}, "notes": ["BoltzTraP2 interpolated the bands from 4521 irreducible k-points. The sums over the Fermi surface are at 300 K, without spin–orbit coupling. The plasma frequency is Drude's, unscreened. All electrons are taken to have one mean free path λ, which isn't calculated. Correlations that make electrons heavier are left out.", "These are the figures of the magnetic order that is given, and can change much with that order.", "The remaining notes are on the crystal's structure and ground state.", "r²SCAN can give a metal moments that are too large, or that the real one lacks, and can choose the wrong order."], "caution": "The crystal's structure or ground state is in some doubt; see the notes after the results.", "values": {"plasma_frequency_eV": 4.99, "rms_fermi_velocity_1e5_m_per_s": 5.85, "resistivity_times_mean_free_path_1e-16_ohm_m2": 12.5, "lowest_plasma_frequency_eV": 4.31, "highest_plasma_frequency_eV": 5.36, "resistivity_times_mean_free_path_along_best_axis_1e-16_ohm_m2": 11.1, "resistivity_times_mean_free_path_along_worst_axis_1e-16_ohm_m2": 15.7, "spin_polarisation_of_current_percent": 18}, "structure": {"cell": {"a": 9.06, "b": 3.826, "c": 5.795, "beta": 109.06}, "sites": [["Mn", "2a", 0, 0, 0], ["Pd", "4i", 0.3341, 0, 0.1633], ["Pd", "4i", 0.3394, 0, 0.6745], ["Sb", "2c", 0, 0, 0.5]], "relaxed_in": "r²SCAN", "starting_structure": "a calculated one from the Alexandria database"}, "ground_state": {"method": "r²SCAN", "program": "dft", "energy_above_hull_meV_per_atom": 66, "magnetic_order": "ferromagnetic", "kind_of_order_is_decided_in_this_method": false}, "notes_on_the_results": {"notes": ["The plasma frequency is 5.36 eV along b, 5.23 at 8° from a and 4.31 at 8° from the normal to the ab plane, with a root mean square of 4.99.", "The resistivity times λ is 11.1 × 10⁻¹⁶ Ω m² along b, 11.6 at 8° from the normal to the bc plane and 15.7 at 8° from c, with a harmonic mean of 12.5.", "The mean plasma frequency is 3.83 eV for the majority spin and 3.20 eV for the minority spin, which add in squares. In these sums the two spins have 0.22 and 0.22 states per eV and atom, with root-mean-square velocities of 6.37 and 5.28 × 10⁵ m/s. With one relaxation time, the current's spin polarisation is 18%, in favour of the majority spin.", "The remaining notes are on the crystal's structure and ground state.", "The magnetic order is undecided, since the lowest states are too close to rank with confidence."]}, "run_times": {"this_property": ["r²SCAN single point with band energies, 15 runs (6 atoms, 1,280 k-points, spin-polarised): from 14 s (bands at 320 k-points) to 2.2 min (bands at 646 k-points) on 16 vCPUs, summing to 10 min.", "BoltzTraP2, band interpolation and Boltzmann transport, 3 runs (6 atoms): from 12 s (9 bands, 216 irreducible k-points) to 17 s (9 bands, 1,513 irreducible k-points) on 4 vCPUs, summing to 43 s.", "BoltzTraP2, band interpolation and Boltzmann transport (6 atoms, 9 bands, 4,521 irreducible k-points): 77 s on 32 vCPUs (AMD EPYC).", "Together these used 3.4 vCPU-hours."]}}